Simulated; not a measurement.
{"formula": "Cu2CdSiSe4", "space_group": "Pmn2_1", "property": "second-order optical susceptibility", "method": {"name": "r²SCAN perturbation theory to third order, for the electrons at low frequency with the ions held", "program": "The DFT code, with our own scripts for the figures over directions", "known_error": "In our tests on CdTe, ZnGeP₂, GaAs and ZnO, whose gaps in r²SCAN are under 1.5 eV, the largest entries were 1.2, 1.2, 1.35 and 3.2 times those measured with infrared light (ZnO's by Zu et al., arXiv:2304.14532), and a smaller entry was far rougher."}, "notes": ["The response has local fields but no excitons, and keeps r²SCAN's own gap, which is about 0.8 eV on its k-mesh, though a mesh can miss the band edges.", "d is half of χ⁽²⁾, in Voigt's notation with x, y and z along a, b and c. Symmetry, and Kleinman's at low frequency, gives the entries that aren't listed, and all change sign in the inverted crystal.", "A powder's d is Kurtz and Perry's root mean square over orientations, which ignores phase matching. The largest d is a size, without its sign.", "Copper's filled 3d levels lie too high in r²SCAN, which often makes the gap far too narrow, so the electrons' response may be several times too large.", "The remaining notes are on the crystal's structure and ground state.", "r²SCAN puts Cu's and Ag's filled d levels too high, so such a compound's gap is typically 0.6 to 1.1 eV too narrow, and can close."], "values": {"powder_d_pm_per_V": 14.1, "largest_d_with_pump_and_harmonic_polarised_alike_pm_per_V": 31.9, "light_polarised_for_that_d": "along c", "d_pm_per_V": {"d33": -31.9, "d32": 9.77, "d31": 9.73}, "refractive_indices_for_light_polarised": {"along a": 2.817, "along b": 2.852, "along c": 2.893}, "miller_ratio_pm_per_V": 0.039}, "structure": {"cell": {"a": 8.016, "b": 6.809, "c": 6.569}, "sites": [["Cu", "4b", 0.2521, 0.1755, 0], ["Cd", "2a", 0, 0.6514, 0.0052], ["Si", "2a", 0, 0.3218, 0.5073], ["Se", "2a", 0, 0.2924, 0.1576], ["Se", "2a", 0, 0.6474, 0.6003], ["Se", "4b", 0.2277, 0.1572, 0.635]], "relaxed_in": "r²SCAN", "starting_structure": "a calculated one from the Materials Project"}, "ground_state": {"method": "r²SCAN", "program": "dft", "energy_above_hull_meV_per_atom": 0, "magnetic_order": "none"}, "notes_on_the_results": {"notes": ["Miller's ratio is the powder's d over the cube of the mean linear susceptibility. The run bounds its own numerical error at 0.03 pm/V in an entry of d."]}, "run_times": {"this_property": ["r²SCAN DFPT Raman tensors and χ⁽²⁾ with their ground state (16 atoms, 48 k-points, 336-point k-mesh for the density and further k-points of its own for the field's response): 28 min on 16 vCPUs (AMD EPYC)."]}}